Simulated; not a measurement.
{"material": "amorphous HfO₂", "defect": "B in place of Hf", "method": "These results are calculated by density functional theory, in the hybrid HSE06 unless a key names another functional. The film is modelled by 6 periodic cells, with no surface, which were chosen from 12 for a low energy and a wide gap. First the learned potential PET-MAD-S 1.6 quenched them from the melt at about 70 K/ps, with springs to keep hot anions from pairing. r²SCAN then aged each by keeping whichever of over 100 local disturbances lowered it, and r²SCAN+rVV10 relaxed it to zero stress. Plain r²SCAN then relaxed its atoms once more. Each site is a random Hf atom of a cell. The film only relaxes about the defect, and isn't melted or annealed with it, so an impurity that was there during growth may be bonded otherwise. Our plane-wave PAW DFT code relaxed each charge at fixed volume and spin, first in r²SCAN (500 eV) from distorted starts and from the neighbouring charges' structures, and then in HSE06 (450 eV) from the best of those, at Γ. Spin–orbit coupling and zero-point motion are left out. Charged cells have Kumagai and Oba's correction, and vertical levels that of Gake et al., both in our own code, with the film's dielectric constants from perturbation theory in r²SCAN, at Γ in one to three of its cells.", "known_error": "In our tests, mostly on vacancies, H and main-group guests in oxides and nitrides, a site's thermodynamic level in HSE06 moved by 0.05 eV in VASP at the same structures (root mean square), by 0.2 in a cell four times as large, and by 0.2 with 60% more starts, which moved a mean of six sites by 0.1. Most hardly moved, and a few by 1 eV or more. Those starts moved HSE06's vertical levels by 0.4 eV, and formation energies in both HSE06 and r²SCAN by 0.2, apart from two sites in Si₃N₄. Where we compared them, HSE06's gaps of such cells lay from about 1.5 eV under measured ones (SiO₂ and AlN) to about 1 over (Nb₂O₅), so whether a level near an edge is in a real film's gap isn't settled.", "check_against_measurements": "In HSE06, eleven vertical levels in amorphous oxides were 0.9 eV from measured absorption, photoemission and detrapping energies (root mean square), which misses our bar of 0.6, though an absorption also has the attraction that these leave out. The error in a change was 1.2 eV, against 2.1 for predicting none. HSE06's thermodynamic levels in two silicate glasses failed against redox potentials in melts: under 80% of pairs were in order, and changes were worse than predicting none. A melt compensates each charge and these cells don't, and the errors follow the defect's charge, by about 1 eV for each unit.", "definitions": "A level is the Fermi level at which two relaxed charges are equal in energy, whatever barrier lies between them. A vertical level keeps the atoms of its first charge, and has no attraction between electron and hole. Each method's edges are its own highest filled and lowest empty levels of the same cell with nothing added. They can be tail states, and they and the film's own traps can lie on the miscoordinated atoms that a fast quench leaves. U is the level at which a charge gains an electron less that at which it loses one. It is given only at sites where every carrier is on or beside the defect, and the spin on the B changes in both steps with no bond between anions made or broken, so its mean needn't be the difference of the mean levels. A carrier counts as spread if under about half of it lies in a sphere of 15 atoms' volume. So small a cell can't hold a shallow, hydrogen-like state. A state with no unpaired electron is spin-restricted. Each method has its own state of each charge, which is the lowest that it found, except that one with a spread carrier has to be 0.7 eV lower to count, and one with a carrier trapped elsewhere 0.5 eV. Charges that weren't tried can be lower, as the film itself can trap further carriers. A bond is any contact within 0.45 Å of the covalent radii's sum that no third atom bridges at over 80°. Formation energies have the Fermi level at the method's own valence edge, and exchange atoms with α-rhombohedral B and hcp Hf. They leave out what the glass itself gained, where undoing the defect shows a gain. If the B held all the change, its formal valence would be the charge plus 4.", "charges_tried": ["0", "−1"], "sites": 6, "levels": [{"charges": "0/−1", "above_valence_edge_in_hse06_ev": {"mean": 1.12, "standard_deviation": 0.21, "sites": 6}, "below_conduction_edge_in_hse06_ev": {"mean": 4.5, "standard_deviation": 0.11, "sites": 6}, "above_valence_edge_by_site_in_hse06_ev": [1.24, 0.76, 1.22, 1.01, 1.34, 1.14], "above_valence_edge_where_all_carriers_are_on_or_beside_the_defect_in_hse06_ev": {"mean": 1.0, "standard_deviation": 0.24, "sites": 3}, "above_valence_edge_in_r2scan_ev": {"mean": 0.44, "standard_deviation": 0.22, "sites": 6}, "notes_on_hse06": ["At 3 of the 6 sites the spin changes on the atoms beside the B, and hardly on the B itself.", "At 3 of the 6 sites a carrier lies mainly on the film's atoms beyond the defect's first neighbours at charge 0, in a trap that the film has anyway or that the defect made."]}], "vertical_levels": [{"from_charge": "0", "to_charge": "−1", "above_valence_edge_in_hse06_ev": {"mean": 2.79, "standard_deviation": 0.28, "sites": 3}, "below_conduction_edge_in_hse06_ev": {"mean": 2.75, "standard_deviation": 0.22, "sites": 3}, "above_valence_edge_by_site_in_hse06_ev": [3.11, 2.68, null, 2.58, null, null], "notes_on_hse06": ["At 3 of the 6 sites there is no value, as a carrier lay away from the defect, the orbital nearest the gap wasn't the defect's, the changed state wasn't found on it, or a calculation failed. The mean leaves such sites out."]}, {"from_charge": "−1", "to_charge": "0", "above_valence_edge_in_hse06_ev": {"mean": 0.04, "sites": 1}, "below_conduction_edge_in_hse06_ev": {"mean": 5.6, "sites": 1}, "above_valence_edge_by_site_in_hse06_ev": [0.04, null, null, null, null, null], "notes_on_hse06": ["At 5 of the 6 sites there is no value, as a carrier lay away from the defect, the orbital nearest the gap wasn't the defect's, the changed state wasn't found on it, or a calculation failed. The mean leaves such sites out."]}], "states_in_hse06": [{"charge": "0", "sites_by_where_its_carriers_lie": {"on or beside the defect": 3, "some trapped elsewhere in the film": 3}, "sites_where_it_is_the_lowest_of_the_charges_tried_somewhere_in_the_gap": 6, "sites_by_unpaired_electrons": {"1": 6}, "sites_by_element_with_most_spin": {"O": 6}, "the_guests_spin_and_bonds_are_of": "the 3 of these sites with no carrier elsewhere", "spin_on_the_added_B_where_the_state_has_unpaired_electrons": {"mean": 0.0, "standard_deviation": 0.0, "sites": 3}, "bonds_of_the_added_B": {"O": {"mean_number": 3.3, "mean_length_angstrom": 1.43}}, "formation_energy_in_r2scan_ev": {"mean": 6.37, "standard_deviation": 0.56, "sites": 6}}, {"charge": "−1", "sites_where_it_is_the_lowest_of_the_charges_tried_somewhere_in_the_gap": 6, "sites_by_unpaired_electrons": {"0": 6}, "bonds_of_the_added_B": {"O": {"mean_number": 3.2, "mean_length_angstrom": 1.41}}, "formation_energy_in_r2scan_ev": {"mean": 6.8, "standard_deviation": 0.62, "sites": 6}}], "film": {"cells": 6, "atoms_in_a_cell": {"Hf": 36, "O": 72}, "atoms_of_all_its_cells_by_number_of_bonds_in_r2scan": {"Hf": {"5": 4, "6": 77, "7": 113, "8": 20, "9": 2}, "O": {"2": 9, "3": 265, "4": 152, "5": 6}}, "density_in_r2scan_rvv10_g_per_cm3": 9.64, "static_dielectric_constant_in_r2scan": 19.14, "electronic_dielectric_constant_in_r2scan": 4.52, "gap_in_hse06_ev": 5.62, "gap_in_r2scan_ev": 4.49, "cells_found_to_trap_one_hole_stably_with_nothing_added_in_hse06": "6 of 6", "level_of_that_hole_above_valence_edge_in_hse06_ev": {"mean": 1.0, "standard_deviation": 0.14, "sites": 6}, "cells_found_to_trap_one_electron_stably_with_nothing_added_in_hse06": "5 of 5", "level_of_that_electron_above_valence_edge_in_hse06_ev": {"mean": 5.04, "standard_deviation": 0.13, "sites": 5}}, "run_times": ["a batch of r²SCAN relaxations in our DFT code, 56 runs (108 atoms): 16 to 922 s each on 16 vCPUs (AMD EPYC).", "a batch of HSE06 relaxations in our DFT code, 27 runs (108 atoms): 58 to 1,504 s each on 16 vCPUs (AMD EPYC).", "a batch of HSE06 single points in our DFT code, 3 runs (108 atoms): 46 to 232 s each on 16 vCPUs (AMD EPYC)."]}